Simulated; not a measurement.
{"formula": "Cs2AgPdO4", "space_group": "Amm2", "property": "refractive index and optical absorption", "method": {"name": "r²SCAN by independent particles, moved to HSE06's gap, without excitons, local fields, phonons or spin–orbit coupling", "program": "dft", "known_error": "We have no test on magnets, and in our tests on 54 other crystals with direct gaps over 1.2 eV, it missed the refractive index measured below the gap by 3% on average."}, "notes": ["The onsets share the error of HSE06's gap. In our one test on a magnet of a 4d or 5d metal HSE06's gap was about 2 eV wider than the measured one, and in 44 magnetic insulators of 3d metals it missed by 0.7 eV on average.", "The remaining notes are on the crystal's structure and ground state.", "r²SCAN can choose the wrong magnetic order, or give one to a crystal that really has none."], "caution": "Some of these results are doubtful; see the notes after them.", "values": {"refractive_index_at_long_wavelengths": 2.1, "electronic_permittivity": 4.55, "refractive_index_at_589_nm": 1.51, "refractive_index_at_589_nm_by_polarisation": {"along a": 0.72, "along b": 1.62, "along c": 2.2}, "birefringence_at_long_wavelengths": 0.961, "birefringence_at_589_nm": 1.475, "abbe_number": null, "onset_of_direct_absorption_at_1_per_μm_eV": 1.65, "onset_above_band_gap_eV": 0.1, "onset_of_direct_absorption_at_10_per_μm_eV": 1.74, "direct_absorption_at_589_nm_per_μm": 1.2, "efficiency_of_an_ideal_solar_cell_0.5_μm_thick_by_direct_absorption_percent": 21.5}, "structure": {"cell": {"a": 5.941, "b": 5.15, "c": 12.626}, "sites": [["Cs", "2a", 0, 0, 0], ["Cs", "2b", 0.5, 0, 0.3851], ["Ag", "2a", 0, 0, 0.6948], ["Pd", "2b", 0.5, 0, 0.6903], ["O", "4c", 0.2465, 0, 0.5881], ["O", "4c", 0.2556, 0, 0.7971]], "relaxed_in": "r²SCAN", "starting_structure": "a calculated one from the Open Quantum Materials Database"}, "ground_state": {"method": "r²SCAN", "program": "dft", "energy_above_hull_meV_per_atom": 42, "magnetic_order": "ferromagnetic", "kind_of_order_is_decided_in_this_method": false}, "notes_on_the_results": {"notes": ["Every transition is moved up by 1.29 eV, which makes the least direct gap 1.62 eV, as in HSE06. The band gap in HSE06 is 1.55 eV, and without phonons nothing is absorbed between the two.", "The transition across r²SCAN's least direct gap is forbidden or nearly so: its Kane energy 2|p|²/m is under 0.01 eV. No transition at that point up to 3.0 eV higher has a mean Kane energy of 1 eV.", "The polarisations' onsets lie close together: their spread, from where one reaches 1 per μm to where all do, is 0.03 eV.", "Up to 9 eV, the mean ε₂, smoothed by 0.1 eV, has 6 peaks, of which the lowest in energy and the most prominent are 7.3 at 1.8 eV, 2.7 at 3.2 eV, 3.6 at 4.4 eV and 4.2 at 5.5 eV.", "Light of 589 nm lies above the direct gap, so the index there is the real part of a complex one, which we haven't tested and which can change fast with the wavelength. The mean index rises by 0.8310 from 656 to 486 nm, for an Abbe number of 0.6, which doesn't count, since the crystal absorbs at or near those wavelengths.", "The mean indices, the absorption, its onsets and the efficiency are from n and k averaged over the three principal polarisations, whose permittivities are the eigenvalues of the complex tensor. The electronic permittivity is the mean of those eigenvalues in the static limit, and so needn't be the mean index squared. At 589 nm the three polarisations have indices of 0.72, 1.62 and 2.20, and coefficients 4πk/λ of 3.1, 0.19 and 0.35 per μm. Where the polarisations differ much, a real film or powder can be far from their mean, depending on its grains' size and orientation.", "Sunlight (AM1.5G) offers 27.2 mA/cm² above the band gap of 1.55 eV, of which a film 500 nm thick on a mirror, with no reflection at its front, absorbs 18.8 by direct transitions. With only the radiative loss of a perfect absorber with that gap, a film's efficiency would be 21.5%. That is as uncertain as the absorption near the edge.", "Part of the solar current comes from photon energies at which a polarisation has a negative ε₁, and a flat face would reflect over 90% of its light. Leaving those k out would lower the efficiency from 21.5 to 18.7%.", "The shift exceeds the gap that it corrects, so the strength of the absorption near the edge is uncertain. Where that absorption is strong, the index is uncertain too, even at long wavelengths. In a magnet one shift for all transitions is crude, and those within an ion's own shell, which colour many such crystals, are missing. Its magnetic order, with its orbitals, has less symmetry than the given structure, and so adds to any difference between polarisations. Domains, or warmth, would average that part out.", "HSE06 can hold up moments and open a false gap in a compound of a 4d or 5d metal that is really a metal, as many ruthenates and molybdates are.", "The remaining notes are on the crystal's structure and ground state.", "The magnetic order is undecided, since the lowest states are too close to rank with confidence.", "The gap depends on the order: in r²SCAN and on the same k-points, another state, with opposed spins and no net moment, has a gap that is 0.09 eV wider.", "A distortion to a lower symmetry shifts atoms by up to 0.07 Å, which is averaged out in the structure that is given.", "Without a U, the gap in r²SCAN of a compound with moments on an open d shell can be several times too narrow."]}, "run_times": {"this_property": ["HSE06 single point with band energies (16 atoms, 24 k-points, bands at 6 k-points, spin-polarised): 2.0 min on 16 vCPUs (Intel Xeon).", "r²SCAN single point with independent-particle optics (16 atoms, 120 k-points, 60-point k-mesh for the optics, 161 bands, k·p interpolation between the k-points, spin-polarised): 89 s on 16 vCPUs (Intel Xeon).", "r²SCAN single point with independent-particle optics (16 atoms, 120 k-points, 1 k-point for the optics, 31 empty bands, spin-polarised): 77 s on 16 vCPUs (Intel Xeon).", "Together these used 77 vCPU-minutes."]}}